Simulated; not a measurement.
{"formula": "CaMgSc4O8", "space_group": "R3m", "property": "Bader charges", "method": {"name": "r²SCAN, with Bader's analysis of the density", "program": "our DFT code", "known_error": "In our tests on over 100 crystals, our DFT code's and VASP's mean charges of an element differed by 0.01 e in the median, and by about 0.3 e at most, in perchlorates, where our DFT code's match a calculation with all the electrons."}, "notes": ["Sites are numbered by element in the order of the structure's list, and are given only where an element's atoms differ by 0.05 e or more.", "A Bader charge is not an oxidation state: in a salt it's usually smaller, and in an alloy it also counts how the atoms share the space.", "Our own script averages the atoms' charges, and gives any maximum of the density on a bond between two like atoms of a non-metal or metalloid to those atoms.", "The remaining notes are on the crystal's structure and ground state.", "The gap in r²SCAN is typically 20 to 30% too narrow, by our tests."], "values": {"mean_charges_e": {"Ca": 1.52, "Mg": 1.75, "Sc": 2.07, "O": -1.45}, "charges_of_unlike_sites_e": {"O1": -1.48, "O2": -1.43, "O3": -1.48, "O4": -1.41}, "mean_basin_volumes_Å3": {"Ca": 10.6, "Mg": 5.7, "Sc": 8.8, "O": 15.5}}, "structure": {"cell": {"a": 6.263, "c": 15.545}, "sites": [["Ca", "3a", 0, 0, 0], ["Mg", "3a", 0, 0, 0.3803], ["Sc", "3a", 0, 0, 0.6207], ["Sc", "9b", 0.1692, 0.8308, 0.832], ["O", "3a", 0, 0, 0.2423], ["O", "3a", 0, 0, 0.7562], ["O", "9b", 0.1599, 0.8401, 0.0936], ["O", "9b", 0.1717, 0.8283, 0.5741]], "relaxed_in": "r²SCAN", "starting_structure": "a calculated one from the Alexandria database"}, "ground_state": {"method": "r²SCAN", "program": "our DFT code", "energy_above_hull_meV_per_atom": 99, "magnetic_order": "none"}, "run_times": {"this_property": ["Our DFT code, r²SCAN single point with Bader charges (14 atoms, 6×6×6 k-mesh): 14 s on 4 vCPUs (AMD EPYC)."]}}